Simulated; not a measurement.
{"formula": "Rb2CeNpN4", "space_group": "P2/m", "property": "refractive index and optical absorption", "method": {"name": "r²SCAN by independent particles, moved to HSE06's gap, without excitons, local fields, phonons or spin–orbit coupling", "program": "dft", "known_error": "We have no test on magnets, and in our tests on 54 other crystals with direct gaps over 1.2 eV, it missed the refractive index measured below the gap by 3% on average."}, "notes": ["In a magnet one shift for all transitions is crude, and those within an ion's own shell, which colour many such crystals, are missing. With Np, spin–orbit coupling could lower the edge by anything from almost nothing to about 1.2 eV, and no value from this spectrum is corrected for that. If p, d or f levels of Np form a band edge, spin–orbit coupling mixes them, which can brighten a weak or forbidden transition, though not one that parity forbids, and can shrink the spread between polarisations. r²SCAN misplaces the f levels of Ce and Np, so the transitions from or to them are unreliable.", "Spin–orbit coupling, which is left out, splits a partly filled f shell, and may change the gap and this spectrum markedly.", "The onsets share the error of HSE06's gap. We have no test on such magnets, and in our tests on four magnetic dioxides of actinides HSE06 missed the measured gap by 0.3 eV on average.", "The remaining notes are on the crystal's structure and ground state.", "A partly filled 5f shell has several states in r²SCAN, and a calculation can end in one that is up to 0.1 eV per atom above the lowest, with another gap and another ranking of the magnetic orders.", "The ground state's moments on neptunium are the spins alone, without the orbital moments that spin–orbit coupling brings. The real moments on neptunium, and their order, may be quite different, or they may vanish.", "r²SCAN puts the filled 5f levels of neptunium too high and the empty ones too low, so the real gap may be much wider than r²SCAN's.", "With spin–orbit coupling a gap in r²SCAN is usually too narrow, so it needn't be nearer the real one than the gap without.", "r²SCAN can choose the wrong magnetic order, or give one to a crystal that really has none."], "values": {"refractive_index_at_long_wavelengths": 2.52, "electronic_permittivity": 6.37, "refractive_index_at_589_nm": 2.76, "refractive_index_at_589_nm_by_polarisation": {"nearly perpendicular to the ab plane": 2.32, "along b": 2.88, "at 6° from a": 3.04}, "birefringence_at_long_wavelengths": 0.557, "birefringence_at_589_nm": 0.719, "abbe_number": null, "onset_of_direct_absorption_at_1_per_μm_eV": 2.45, "onset_above_band_gap_eV": 0.27, "onset_of_direct_absorption_at_10_per_μm_eV": 2.99, "direct_absorption_at_589_nm_per_μm": 0, "efficiency_of_an_ideal_solar_cell_0.5_μm_thick_by_direct_absorption_percent": 11.5}, "structure": {"cell": {"a": 6.093, "b": 3.61, "c": 6.943, "beta": 106.47}, "sites": [["Rb", "1a", 0, 0, 0], ["Rb", "1e", 0.5, 0.5, 0], ["Ce", "1f", 0, 0.5, 0.5], ["Np", "1g", 0.5, 0, 0.5], ["N", "2m", 0.2538, 0, 0.6521], ["N", "2n", 0.2936, 0.5, 0.3446]], "relaxed_in": "r²SCAN", "starting_structure": "a calculated one from the Alexandria database"}, "ground_state": {"method": "r²SCAN", "program": "dft", "energy_above_hull_meV_per_atom": 0, "magnetic_order": "antiferromagnetic"}, "notes_on_the_results": {"notes": ["Every transition is moved up by 1.08 eV, which makes the least direct gap 2.18 eV, as in HSE06. That is also its band gap.", "The transition across r²SCAN's least direct gap is forbidden or nearly so: its Kane energy 2|p|²/m is under 0.01 eV. The first transition at that point whose mean Kane energy is 1 eV or more lies 2.47 eV higher.", "Some polarisation reaches 1 per μm at 2.42 eV, and at 2.64 eV all of them do, a spread of 0.22 eV. The first polarisation lies perpendicular to the bc plane and the last at 29° from c, 60° apart. In between, the strongest absorption falls back to 2.0 per μm, at 2.56 eV.", "Up to 9 eV, the mean ε₂, smoothed by 0.1 eV, has a peak of 7.0 at 4.6 eV.", "The mean index rises by 0.2533 from 656 to 486 nm, for an Abbe number of 7.0, which doesn't count, since the crystal absorbs at or near those wavelengths.", "Sunlight (AM1.5G) offers 10.9 mA/cm² above the band gap of 2.18 eV, of which a film 500 nm thick on a mirror, with no reflection at its front, absorbs 6.7. With only the radiative loss of a perfect absorber with that gap, a film's efficiency would be 11.5%."]}, "run_times": {"this_property": ["HSE06 single point with band energies, 2 runs (16 atoms, 30 k-points, bands at 5 k-points, spin-polarised): 5.5 to 5.9 min each on 16 vCPUs (Intel Xeon).", "PBEsol+U single point, 2 runs (16 atoms, 8 k-points, spin-polarised): 20 to 26 s each on 4 vCPUs (Intel Xeon).", "PBEsol+U search for the lowest filling of the orbitals (16 atoms, 8 k-points, spin-polarised, light settings): 25 s on 4 vCPUs (Intel Xeon).", "r²SCAN single point with independent-particle optics, 2 runs (16 atoms, 120 k-points, spin-polarised): 47 s (1 k-point for the optics, 71 empty bands) and 18 min (106 empty bands, k·p interpolation between the k-points) on 16 vCPUs (Intel Xeon).", "Together these used 8.1 vCPU-hours."]}}